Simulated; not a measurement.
{"title": "Cl* + H* → HCl(g), at neighbouring atoms of two dimers in one row (Ge–Cl and Ge–H) on otherwise H-covered Ge(001)-2×1, with one Sb atom as the first atom's partner in its dimer", "sort": "recombinative desorption", "process": "epitaxy on Ge from the vapour, or its doping, pretreatment or contamination", "equation": "Cl* + H* → HCl(g)", "surface": "H-covered Ge(001)-2×1, with one Sb atom as the first atom's partner in its dimer: rows of dimers, eight to a cell. Each dangling bond bears H, except on Sb and at the reacting site. The site is neighbouring atoms of two dimers in one row (Ge and Ge), of which the first bears Cl and the second H. In the equation, * marks a group on the surface.", "series": [{"series": "recombinative desorption, as a guest atom changes (reaction: Cl* + H* → HCl(g); crystal: Ge; face: (001)-2×1; cover of the other sites: H; at neighbouring atoms of two dimers in one row (Ge–Cl and Ge–H))", "what_changes": "a guest atom", "here": "with one Sb atom as the first atom's partner in its dimer"}, {"series": "recombinative desorption, as the crystal changes (reaction: Cl* + H* → HCl(g); face: (001)-2×1; cover of the other sites: H; site: neighbouring atoms of two dimers in one row; a guest atom: with one Sb atom as the first atom's partner in its dimer)", "what_changes": "the crystal", "here": "Ge, at neighbouring atoms of two dimers in one row (Ge–Cl and Ge–H)"}, {"series": "recombinative desorption, as the reaction changes (crystal: Ge; face: (001)-2×1; cover of the other sites: H; site: neighbouring atoms of two dimers in one row; a guest atom: with one Sb atom as the first atom's partner in its dimer)", "what_changes": "the reaction", "here": "Cl* + H* → HCl(g), at neighbouring atoms of two dimers in one row (Ge–Cl and Ge–H)"}, {"series": "recombinative desorption, as the cover of the other sites changes (reaction: Cl* + H* → HCl(g); crystal: Ge; face: (001)-2×1; a guest atom: with one Sb atom as the first atom's partner in its dimer; at neighbouring atoms of two dimers in one row (Ge–Cl and Ge–H))", "what_changes": "the cover of the other sites", "here": "H"}], "method": {"slab": "The slab has 7 atomic layers, and was built at the bulk's r²SCAN+rVV10 lattice constants. Its lowest two layers are held, as is the underside's ending of H. The top's reconstruction and cover were chosen, and weren't tested against others. For this record DFT relaxed all but the 64 held atoms of the slab's 159 (Ge₁₁₁SbH₄₆Cl), in a periodic cell of 16.00 by 16.00 Å at 90° (2.56 nm²) that is 25 Å high.", "dft": "Plane-wave PAW DFT in our DFT code, with a cutoff of 510 eV (around which the plane waves fade out), the single k-point (0.25, 0.25), Gaussian smearing of 0.02 eV and a dipole correction. Each gas is one molecule in a box, at the same cutoff. Structures were converged on r²SCAN+rVV10's own forces, to 0.03 eV/Å unless a doubt says otherwise, by our optimiser, in which a learned potential only chooses the next point. Each energy is then a single point with a search for lower electronic states, magnetic ones included. The values in HSE06-D3(BJ), rev-vdW-DF2 and RPBE are such single points on r²SCAN+rVV10's structures, and not those methods' own minima or saddles. RPBE has no dispersion term, so can put a state that dispersion binds, as it does a large adsorbed molecule, far too high.", "search": "Paths were searched with the potential PET-MAD (PET-MAD-S 1.6, learned from r²SCAN without spin), with D3(BJ) added. From 1 choice of reacting atoms it relaxed 95 poses with the bonds half made, tried to climb from 1 of them to saddles, and drove the bonds from 10 other starts, and found 11 paths, repeats included. 2 of the lowest paths were then tried in DFT. The record gives one that runs downhill from the gas if there is one, and otherwise the lowest, preferring those without side reactions. A lower path, or another reaction altogether, may exist.", "zero_point_terms": "They are harmonic, from the vibrations of 10 atoms at and around the reacting bonds, with all the others held. Each is for r²SCAN+rVV10's own states, and needn't suit a method whose value is between others."}, "known_errors": ["This sort of step missed our check against measurements. Against 6 measured barriers to the desorption of H₂ from Si, Ge and diamond, and of HCl and HBr from Ge, with zero-point terms added and the lowest of our mechanisms for each, r²SCAN+rVV10 was off by 0.33 eV on average (15% of their mean size), and too high in 4. On the same structures the error was 0.34 eV (15%) in HSE06-D3(BJ), 0.43 eV (19%) in rev-vdW-DF2, 0.49 eV (21%) in RPBE. Of 8 differences over 0.3 eV between those cases, r²SCAN+rVV10 had the right sign in 8, and was off by 0.63 eV (39%) on average. Most of the references rest on desorption peaks with an assumed prefactor, and are uncertain by about 15%. The largest misses, on diamond, are each for one mechanism. ", "In 94 random steps of this kind, a second search with two to four times the tries found a path more than 0.1 eV lower, or one with no barrier, in 6, where barriers averaged 1.0 eV. Six slower ones hadn't ended, and neither search can find a mechanism that wasn't among its routes.", "On our structures, mostly of non-metals, VASP's single points repeated 133 of r²SCAN+rVV10's barriers to 0.008 eV on average (1% of their mean size), and 159 reaction energies to 0.012 eV (1%). A finer k-mesh moved such values by under 0.01 eV on average (under 1%), and by 0.17 eV at most.", "Energies are electronic ones, extrapolated to no smearing, with no zero-point, thermal or entropy terms and no spin–orbit coupling. They hold for this slab and coverage, and the slab's size wasn't varied for this case."], "reacting_bonds": {"site_and_mechanism": "the two groups join and leave", "bonds_to_form": ["Cl159–H158"], "bonds_to_break": ["Ge15–H158"], "bonds_free_to_break_or_stay": ["Ge11–Cl159"]}, "outcome": "No saddle was found. The atoms were dragged into the product's bonding, and fell out of it when they were let go. So as far as it was followed, the step needs only the rise to the products apart. The rest of the way to the gas wasn't calculated.", "values": [{"quantity": "rise with no saddle", "definition": "The energy of the products apart less that of the surface before the step. r²SCAN+rVV10 found no saddle on the way. The other methods didn't test for one.", "eV": {"r²SCAN+rVV10": 2.33, "HSE06-D3(BJ)": 2.31, "rev-vdW-DF2": 1.88, "RPBE": 1.6}, "agreement": "The slab's 3 methods with dispersion span 0.45 eV, or 19% of r²SCAN+rVV10's value.", "zero_point_term_to_add_eV": {"r²SCAN+rVV10": -0.06}}, {"quantity": "reaction energy", "definition": "The energy of the products apart less that of the surface before the step. It's negative where the step releases energy. The surface after is the lowest of 3 relaxed forms.", "eV": {"r²SCAN+rVV10": 2.33, "HSE06-D3(BJ)": 2.31, "rev-vdW-DF2": 1.88, "RPBE": 1.6}, "agreement": "The slab's 3 methods with dispersion agree on the sign, and span 0.45 eV, or 19% of r²SCAN+rVV10's value. RPBE, without dispersion, has the same sign as r²SCAN+rVV10.", "zero_point_term_to_add_eV": {"r²SCAN+rVV10": -0.06}}], "states": {"about": "All of these are r²SCAN+rVV10's, unless a key names another method. An atom's number is its place in the cell, and a bonded neighbour is any atom within about 1.3 times the sum of the covalent radii, which at a saddle can be a mere contact. Energies count from the surface before the step, with any arriving gas far away. Stiff vibrations are the harmonic ones above 1300 cm⁻¹, of the atoms around the reacting bonds alone. Bader's charges are left out where their basins were doubtful, and on a slab with covalent bonds between like atoms, where their signs can mislead. Löwdin's are on another scale, and are too positive by the electrons that their orbitals miss, as their mean shows. A slab's gap and edges are those of the whole thin slab at its k-points, surface states and underside included, so they aren't the material's own. Those points omit Γ, so they can overstate even the slab's gap, and serve only to compare states. Where a molecule has no bound empty level, its LUMO is a state of its box. The dipole is the whole cell's, and is positive where its positive end is on top.", "in_order": [{"state": "the surface before the step", "is": "a minimum", "energy_eV": 0.0, "lengths_Å": {"Cl159–H158": 4.05, "Ge15–H158": 1.54, "Ge11–Cl159": 2.2}, "stiff_vibrations_per_cm": [2053, 2066], "bonded_neighbours_Å": {"Ge11": "Cl159 2.20, Ge23 2.45, Ge27 2.45, Sb12 2.72", "Ge15": "H158 1.54, Ge27 2.45, Ge31 2.45, Ge16 2.49", "H158": "Ge15 1.54", "Cl159": "Ge11 2.20"}, "loewdin_charges_e": {"Ge11": 0.28, "Ge15": 0.1, "H158": -0.01, "Cl159": -0.28, "mean of all atoms": 0.03}, "gap_eV": {"r²SCAN+rVV10": 1.76, "HSE06-D3(BJ)": 2.15}, "band_edges_from_the_vacuum_eV": {"r²SCAN+rVV10": {"highest_filled": -5.29, "lowest_empty": -3.53}, "HSE06-D3(BJ)": {"highest_filled": -5.47, "lowest_empty": -3.31}}, "dipole_e_Å": -0.06}, {"state": "the path's start", "is": "a minimum", "energy_eV": 0.0, "lengths_Å": {"Cl159–H158": 4.05, "Ge15–H158": 1.54, "Ge11–Cl159": 2.2}}, {"state": "the path's end", "is": "no minimum, but the point to which the atoms were dragged", "energy_eV": 2.11, "lengths_Å": {"Cl159–H158": 1.29, "Ge15–H158": 3.18, "Ge11–Cl159": 4.1}}, {"state": "the surface after the step", "is": "a minimum", "stiff_vibrations_per_cm": [2022], "bonded_neighbours_Å": {"Ge11": "Ge27 2.42, Ge23 2.43, Sb12 2.68", "Ge15": "Ge27 2.51, Ge31 2.52, Ge16 2.58"}, "loewdin_charges_e": {"Ge11": 0.17, "Ge15": -0.1, "mean of all atoms": 0.03}, "gap_eV": {"r²SCAN+rVV10": 0.94, "HSE06-D3(BJ)": 1.29}, "band_edges_from_the_vacuum_eV": {"r²SCAN+rVV10": {"highest_filled": -5.08, "lowest_empty": -4.14}, "HSE06-D3(BJ)": {"highest_filled": -5.22, "lowest_empty": -3.93}}, "dipole_e_Å": 0.09}, {"state": "the leaving gas", "is": "a molecule of HCl", "lengths_Å": {"Cl159–H158": 1.28}, "stiff_vibrations_per_cm": [2972], "bonded_neighbours_Å": {"H158": "Cl159 1.28", "Cl159": "H158 1.28"}, "loewdin_charges_e": {"H158": 0.28, "Cl159": -0.19, "mean of all atoms": 0.05}, "homo_lumo_gap_eV": {"r²SCAN+rVV10": 7.77, "HSE06-D3(BJ)": 8.29}}]}, "structures": {"about": "Positions in Å of the reacting groups and the atoms that hold them, with the vacuum along +z. The slab is periodic in its plane, so two bonded atoms may be printed a cell apart. The minima and saddles are r²SCAN+rVV10's.", "the path's start": "Ge11 8.74 8.00 15.28; Sb12 11.42 8.00 15.76; Ge15 8.76 12.01 15.34; Ge16 11.26 12.00 15.32; Ge23 8.11 5.97 14.06; Ge27 8.11 10.03 14.05; Ge31 8.12 14.00 14.07; H158 8.22 12.00 16.77; Cl159 7.76 8.00 17.25", "the surface after the step": "Ge11 8.86 8.10 14.90; Sb12 11.41 8.01 15.71; Ge15 8.62 12.06 15.80; Ge16 11.17 12.03 15.39; Ge23 8.10 5.96 14.03; Ge27 8.08 10.27 14.13; Ge31 8.15 13.90 14.14"}, "run_times": ["relaxations with the learned potential PET-MAD and D3(BJ) (159 atoms): 31 s on 8 vCPUs (AMD EPYC).", "search for the step's paths with the learned potential PET-MAD and D3(BJ) (159 atoms): 666 s on 16 vCPUs (AMD EPYC).", "r²SCAN+rVV10 relaxation in our DFT code, with the learned potential PET-MAD choosing the steps, 6 runs (157 to 159 atoms): 97 to 1,465 s each on 16 vCPUs (AMD EPYC, Intel Xeon).", "r²SCAN+rVV10 single point in our DFT code, with a search for lower electronic states, 8 runs (157 to 159 atoms): 247 to 855 s each on 16 vCPUs (AMD EPYC, Intel Xeon).", "r²SCAN+rVV10 search for saddles and their ends in our DFT code, with the learned potential PET-MAD choosing the steps (159 atoms): 22,002 s on 16 vCPUs (Intel Xeon).", "r²SCAN+rVV10 relaxation of a molecule in our DFT code, with the learned potential PET-MAD choosing the steps (2 atoms): 30 s on 8 vCPUs (Intel Xeon).", "r²SCAN+rVV10 single point of a molecule in our DFT code, with a search for lower electronic states (2 atoms): 31 s on 8 vCPUs (Intel Xeon).", "rev-vdW-DF2 single point of a molecule in our DFT code, with a search for lower electronic states (2 atoms): 14 s on 8 vCPUs (Intel Xeon).", "RPBE single point of a molecule in our DFT code, with a search for lower electronic states (2 atoms): 7 s on 8 vCPUs (Intel Xeon).", "HSE06-D3(BJ) single point of a molecule in our DFT code, with a search for lower electronic states (2 atoms): 14 s on 8 vCPUs (Intel Xeon).", "rev-vdW-DF2 single point in our DFT code, with a search for lower electronic states, 2 runs (157 to 159 atoms): 402 to 623 s each on 16 vCPUs (AMD EPYC, Intel Xeon).", "RPBE single point in our DFT code, with a search for lower electronic states, 2 runs (157 to 159 atoms): 157 to 451 s each on 16 vCPUs (AMD EPYC 9R45, Intel Xeon).", "HSE06-D3(BJ) single point in our DFT code, with a search for lower electronic states, 2 runs (157 to 159 atoms): 36 to 37 s each on one H100.", "a run of our DFT code that needed more memory (157 atoms): 495 s on 16 vCPUs (AMD EPYC).", "r²SCAN+rVV10 force constants by finite differences in our DFT code, 2 runs (157 to 159 atoms): 1,306 to 3,031 s each on 16 vCPUs (AMD EPYC, Intel Xeon).", "r²SCAN+rVV10 force constants by finite differences in our DFT code (2 atoms): 37 s on 8 vCPUs (Intel Xeon)."]}